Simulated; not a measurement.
{"material": "amorphous Mg₀.₅Si₀.₅O₁.₀₉N₀.₂₇ on GaN", "family": "amorphous insulators on GaN and silicon carbide", "design": {"channel": "GaN", "host": "Mg", "guest": "Si", "share": 0.5, "nitrogen": 0.2}, "what": "one cell of amorphous Mg₀.₅Si₀.₅O₁.₀₉N₀.₂₇", "formula": "Mg26N14O57Si26", "method": "Quenched from the melt with the learned potential PET-MAD, which also gave the vibrations, and relaxed with its cell in r²SCAN (our DFT code). The gap with vibrations is from one snapshot, so its difference from the gap at rest is noisy. A gap is at Γ. It passes over one filled level for every 20 anions, and up to as many empty ones that are spread over fewer than ten atoms. The optical permittivity is from r²SCAN in VASP.", "check_against_measurements": {"summary": "Barriers for holes were compared with 18 photoemission values from three groups, mostly of simple oxides on GaN. A change of insulator within one group's values was 0.63 eV off, against 1.03 eV for predicting no change, but among the metal oxides alone it was hardly better than predicting no change. Barriers for electrons failed the same check (1.6 eV off, no better than no change), and oxynitrides, the interface's own dipole and the other properties are unchecked.", "properties": {"barrier for holes": {"bar": "missed, with an error in a change of 0.63 eV, where 0.5 was allowed and predicting no change gives 1.03", "least_change_taken_as_resolved": "0.65 eV"}}, "failed": {"barrier for electrons": "an error in a change of 1.63 eV, against a bar of 0.50 and 1.60 for predicting no change"}}, "known_limit": "Against 12 measured cases on GaN and SiC, ten of this method's conduction edges were within about 0.8 eV, as often high as low. MgO's was about 3 eV too low, and that of an oxide of Al and Ti 1.5 eV too high. So a change in the barrier for electrons between insulators was no better than predicting none.", "caveats": ["By our own rule, a cell is partly crystallised if its cations' strongest Bragg peak is over half a perfect crystal's. Glassy ones have 0.15 to 0.4 of it, and some lie between.", "The hybrid's gaps of these glasses can miss those of real films by about 2 eV either way. Silica's is 9.9 eV against a measured 8.9 (Afanas'ev and Stesmans, 2000), and MgO's barriers on GaN are 2.3 eV for holes and 0.1 for electrons, against a measured 1.2 and 2.8 (Supardan and colleagues, 2019)."], "quench_ps": 13.8, "partly_crystallised": false, "density_g_cm3": 2.73, "optical_permittivity_zz": 2.729, "gap_ev": {"r2scan": 3.983, "hse06": 4.922, "dielectric_dependent_pbe0": 6.69, "dielectric_dependent_pbe0_with_vibrations": 6.447}, "cations": {"Mg": {"anions_around": 4.5, "median_bond_angstrom": 2.043}, "Si": {"anions_around": 4.038, "median_bond_angstrom": 1.656}}, "largest_force_left_ev_angstrom": 0.013, "structure_from_learned_potential": {"lattice_angstrom": [[11.477, 0.0, 0.0], [0.0, 11.477, 0.0], [0.0, 0.0, 11.477]], "sites_fractional": [["Mg", 0.9431, 0.6776, 0.0578], ["Mg", 0.2921, 0.0054, 0.1419], ["O", 0.5244, 0.6728, 0.7524], ["Mg", 0.5733, 0.2703, 0.5393], ["N", 0.5595, 0.1032, 0.149], ["O", 0.939, 0.6404, 0.8942], ["O", 0.2244, 0.9467, 0.6797], ["Si", 0.2037, 0.5415, 0.5781], ["Si", 0.5151, 0.7863, 0.8441], ["O", 0.9866, 0.5042, 0.0482], ["Si", 0.6197, 0.6697, 0.6406], ["O", 0.3502, 0.1552, 0.0655], ["Mg", 0.33, 0.5861, 0.8251], ["N", 0.3699, 0.7769, 0.8889], ["N", 0.2393, 0.1714, 0.6161], ["N", 0.4446, 0.3282, 0.2051], ["Mg", 0.023, 0.4319, 0.6608], ["Si", 0.046, 0.4093, 0.1358], ["N", 0.1666, 0.4769, 0.1925], ["Si", 0.457, 0.0441, 0.4004], ["O", 0.4042, 0.3294, 0.5247], ["O", 0.1981, 0.6869, 0.0477], ["O", 0.9441, 0.6474, 0.3089], ["O", 0.1417, 0.0306, 0.458], ["Si", 0.0643, 0.9228, 0.9932], ["Si", 0.0941, 0.288, 0.909], ["O", 0.9437, 0.1395, 0.2085], ["O", 0.6086, 0.7788, 0.9523], ["Mg", 0.6995, 0.9306, 0.8997], ["O", 0.6184, 0.4686, 0.0556], ["O", 0.2453, 0.7928, 0.5113], ["Mg", 0.8755, 0.9781, 0.1471], ["Mg", 0.4412, 0.434, 0.0619], ["Si", 0.2667, 0.2966, 0.5397], ["O", 0.1748, 0.6953, 0.3192], ["Mg", 0.6975, 0.8853, 0.6431], ["O", 0.3579, 0.8273, 0.1358], ["O", 0.6764, 0.2487, 0.9828], ["Mg", 0.615, 0.3721, 0.2378], ["Si", 0.9482, 0.9206, 0.7374], ["O", 0.7518, 0.7645, 0.3695], ["O", 0.003, 0.8425, 0.0981], ["O", 0.7369, 0.2787, 0.6111], ["Mg", 0.4062, 0.1284, 0.6802], ["O", 0.6282, 0.4097, 0.8303], ["Mg", 0.6425, 0.6619, 0.0723], ["O", 0.8211, 0.4231, 0.9389], ["Si", 0.0528, 0.1485, 0.1171], ["O", 0.2151, 0.3022, 0.4062], ["O", 0.7488, 0.9723, 0.2712], ["N", 0.3058, 0.5601, 0.4716], ["O", 0.7198, 0.5548, 0.3316], ["Si", 0.2861, 0.7949, 0.0109], ["Si", 0.6846, 0.156, 0.0927], ["O", 0.9843, 0.0249, 0.6499], ["Mg", 0.2071, 0.1437, 0.3435], ["O", 0.528, 0.9331, 0.3527], ["O", 0.205, 0.4017, 0.6217], ["O", 0.6235, 0.3738, 0.4085], ["Mg", 0.075, 0.5507, 0.3535], ["Mg", 0.5681, 0.7765, 0.3921], ["Mg", 0.741, 0.4312, 0.6956], ["O", 0.421, 0.4601, 0.7425], ["Mg", 0.6985, 0.1233, 0.3528], ["O", 0.4493, 0.3067, 0.9203], ["Si", 0.7012, 0.4816, 0.4541], ["Mg", 0.0415, 0.7894, 0.2787], ["O", 0.9884, 0.799, 0.6728], ["O", 0.5813, 0.7747, 0.5556], ["Si", 0.8058, 0.8956, 0.3781], ["O", 0.0706, 0.5489, 0.5306], ["N", 0.6259, 0.5343, 0.5749], ["O", 0.5597, 0.7527, 0.2015], ["O", 0.2992, 0.4996, 0.9769], ["N", 0.7412, 0.2421, 0.2058], ["O", 0.3775, 0.019, 0.5214], ["N", 0.2109, 0.9215, 0.9943], ["O", 0.9725, 0.2855, 0.5987], ["O", 0.811, 0.9288, 0.771], ["O", 0.0066, 0.0483, 0.0286], ["Si", 0.2526, 0.5606, 0.0979], ["Si", 0.8508, 0.2918, 0.5276], ["O", 0.3725, 0.0951, 0.8439], ["Si", 0.6894, 0.3872, 0.9612], ["Si", 0.937, 0.4976, 0.8953], ["Si", 0.4227, 0.7173, 0.209], ["O", 0.5183, 0.2489, 0.7061], ["O", 0.747, 0.034, 0.04], ["Si", 0.4397, 0.183, 0.187], ["Si", 0.2363, 0.0291, 0.5634], ["O", 0.2169, 0.621, 0.6962], ["O", 0.5648, 0.9048, 0.78], ["O", 0.8323, 0.4357, 0.4939], ["O", 0.8899, 0.4987, 0.7441], ["O", 0.559, 0.131, 0.4486], ["O", 0.9444, 0.908, 0.3496], ["O", 0.9594, 0.3668, 0.247], ["O", 0.401, 0.7354, 0.3494], ["O", 0.0315, 0.19, 0.8385], ["Mg", 0.3146, 0.4137, 0.305], ["Mg", 0.8945, 0.6725, 0.7341], ["O", 0.1569, 0.0956, 0.1914], ["N", 0.3847, 0.5852, 0.1653], ["Si", 0.349, 0.2018, 0.9317], ["N", 0.7931, 0.6936, 0.1392], ["Mg", 0.1582, 0.7841, 0.6494], ["O", 0.2342, 0.2725, 0.8963], ["Mg", 0.0649, 0.168, 0.6821], ["Mg", 0.2925, 0.946, 0.8345], ["Si", 0.2781, 0.6994, 0.4169], ["Mg", 0.445, 0.4896, 0.5691], ["N", 0.37, 0.0965, 0.2912], ["N", 0.0643, 0.2822, 0.0569], ["O", 0.7421, 0.7139, 0.6908], ["O", 0.0191, 0.9043, 0.8619], ["O", 0.7826, 0.9553, 0.5019], ["Mg", 0.5954, 0.9328, 0.1936], ["N", 0.8589, 0.2016, 0.4107], ["Si", 0.8744, 0.2501, 0.2704], ["O", 0.0544, 0.4171, 0.8553], ["Si", 0.8062, 0.6603, 0.2766], ["Mg", 0.9624, 0.0328, 0.4797], ["Si", 0.4978, 0.3555, 0.793]]}, "structure_after_r2scan": {"lattice_angstrom": [[11.665, 0.084, 0.158], [0.084, 11.383, 0.209], [0.158, 0.209, 11.32]], "sites_fractional": [["Mg", 0.9419, 0.6836, 0.0546], ["Mg", 0.2898, 0.003, 0.1448], ["O", 0.5305, 0.6684, 0.7611], ["Mg", 0.5825, 0.2666, 0.5414], ["N", 0.556, 0.0989, 0.1395], ["O", 0.9304, 0.6447, 0.8902], ["O", 0.2188, 0.9427, 0.684], ["Si", 0.2033, 0.5413, 0.5843], ["Si", 0.5169, 0.7852, 0.8462], ["O", 0.9844, 0.5081, 0.0482], ["Si", 0.6176, 0.6672, 0.6402], ["O", 0.3474, 0.1543, 0.0644], ["Mg", 0.3362, 0.5891, 0.8228], ["N", 0.3725, 0.7784, 0.8866], ["N", 0.2322, 0.168, 0.6145], ["N", 0.4427, 0.3235, 0.2042], ["Mg", 0.0222, 0.4286, 0.6649], ["Si", 0.0436, 0.4098, 0.1368], ["N", 0.1604, 0.4768, 0.1933], ["Si", 0.4581, 0.0428, 0.401], ["O", 0.4002, 0.3167, 0.5367], ["O", 0.199, 0.6899, 0.0481], ["O", 0.9457, 0.646, 0.3017], ["O", 0.1452, 0.0301, 0.4587], ["Si", 0.0692, 0.9261, 0.9892], ["Si", 0.1, 0.2954, 0.9071], ["O", 0.9387, 0.1335, 0.2037], ["O", 0.6049, 0.778, 0.9565], ["Mg", 0.6945, 0.9299, 0.9009], ["O", 0.6183, 0.4728, 0.0571], ["O", 0.2408, 0.7936, 0.5129], ["Mg", 0.8735, 0.9723, 0.1361], ["Mg", 0.4435, 0.437, 0.0626], ["Si", 0.2613, 0.2961, 0.5404], ["O", 0.175, 0.6975, 0.3212], ["Mg", 0.6922, 0.8847, 0.6443], ["O", 0.3577, 0.8252, 0.1331], ["O", 0.6789, 0.2526, 0.9839], ["Mg", 0.6084, 0.3574, 0.2403], ["Si", 0.9447, 0.918, 0.7384], ["O", 0.7559, 0.7597, 0.3789], ["O", 0.0078, 0.8443, 0.0981], ["O", 0.7413, 0.2739, 0.6122], ["Mg", 0.4025, 0.1533, 0.6683], ["O", 0.6319, 0.4158, 0.83], ["Mg", 0.6501, 0.6614, 0.0778], ["O", 0.8215, 0.4267, 0.9474], ["Si", 0.0525, 0.1473, 0.1175], ["O", 0.2179, 0.3078, 0.4045], ["O", 0.7557, 0.9659, 0.2688], ["N", 0.3049, 0.559, 0.4742], ["O", 0.7229, 0.5573, 0.3238], ["Si", 0.2874, 0.7967, 0.0092], ["Si", 0.6828, 0.1527, 0.0926], ["O", 0.9759, 0.0276, 0.6494], ["Mg", 0.2101, 0.148, 0.3425], ["O", 0.5361, 0.9352, 0.3537], ["O", 0.2017, 0.3986, 0.6261], ["O", 0.6187, 0.3791, 0.4092], ["Mg", 0.0768, 0.5529, 0.3567], ["Mg", 0.5642, 0.7733, 0.3923], ["Mg", 0.7451, 0.43, 0.6907], ["O", 0.4255, 0.4619, 0.7403], ["Mg", 0.7057, 0.1027, 0.3737], ["O", 0.4522, 0.3085, 0.9225], ["Si", 0.6999, 0.4836, 0.4492], ["Mg", 0.043, 0.7906, 0.2759], ["O", 0.9875, 0.7997, 0.6712], ["O", 0.573, 0.775, 0.5577], ["Si", 0.808, 0.8911, 0.3819], ["O", 0.0725, 0.5532, 0.537], ["N", 0.6247, 0.5337, 0.5723], ["O", 0.5566, 0.7445, 0.2049], ["O", 0.3053, 0.5041, 0.9796], ["N", 0.7358, 0.2307, 0.2104], ["O", 0.3774, 0.0172, 0.5244], ["N", 0.2132, 0.9252, 0.9906], ["O", 0.9735, 0.2881, 0.5931], ["O", 0.8091, 0.919, 0.7732], ["O", 0.0135, 0.0529, 0.0231], ["Si", 0.2509, 0.5612, 0.1002], ["Si", 0.8536, 0.2894, 0.5249], ["O", 0.3738, 0.1041, 0.8367], ["Si", 0.6907, 0.3921, 0.9626], ["Si", 0.9346, 0.501, 0.8967], ["Si", 0.4205, 0.7137, 0.2106], ["O", 0.5293, 0.2527, 0.7095], ["O", 0.7462, 0.0318, 0.0367], ["Si", 0.4384, 0.1784, 0.1824], ["Si", 0.2372, 0.0262, 0.5649], ["O", 0.2165, 0.6185, 0.7019], ["O", 0.5658, 0.9049, 0.7778], ["O", 0.8285, 0.4342, 0.4878], ["O", 0.8875, 0.497, 0.7448], ["O", 0.5555, 0.1315, 0.4494], ["O", 0.9461, 0.9006, 0.3627], ["O", 0.9513, 0.3605, 0.243], ["O", 0.3972, 0.7399, 0.3509], ["O", 0.0392, 0.2009, 0.8356], ["Mg", 0.3159, 0.4193, 0.299], ["Mg", 0.89, 0.6725, 0.7261], ["O", 0.153, 0.0924, 0.1958], ["N", 0.3761, 0.5813, 0.1757], ["Si", 0.3505, 0.2066, 0.9289], ["N", 0.7941, 0.7166, 0.1386], ["Mg", 0.1558, 0.7828, 0.6559], ["O", 0.2386, 0.2819, 0.8932], ["Mg", 0.0616, 0.165, 0.6797], ["Mg", 0.3026, 0.9511, 0.8283], ["Si", 0.2755, 0.7009, 0.4188], ["Mg", 0.445, 0.483, 0.5636], ["N", 0.3696, 0.0911, 0.291], ["N", 0.0677, 0.2845, 0.057], ["O", 0.7401, 0.7104, 0.6807], ["O", 0.018, 0.9041, 0.8617], ["O", 0.7689, 0.9601, 0.498], ["Mg", 0.6034, 0.9298, 0.191], ["N", 0.8614, 0.1953, 0.4123], ["Si", 0.8684, 0.2426, 0.2674], ["O", 0.0553, 0.4263, 0.8548], ["Si", 0.8095, 0.6662, 0.275], ["Mg", 0.9697, 0.0324, 0.4757], ["Si", 0.5058, 0.3594, 0.7943]]}, "run_times": ["r²SCAN and HSE06 on the channel's crystal in our DFT code (4 atoms): 11 s on 16 vCPUs (Intel Xeon).", "melt, quench and vibrations of the glass with PET-MAD, 6 runs (123 atoms): 3,328 to 4,312 s each on 4 vCPUs (AMD EPYC).", "r²SCAN relaxation of the glass in our DFT code, 6 runs (123 atoms): 94 to 360 s each on 16 vCPUs (AMD EPYC, Intel Xeon).", "levels of the glass in our DFT code, once with HSE06 and twice with dielectric-dependent PBE0, 6 runs (123 atoms): 238 to 524 s each on 16 vCPUs (AMD EPYC, Intel Xeon).", "melt and quench of the insulator on the channel with PET-MAD, 10 runs (309 atoms): 754 to 1,871 s each on 16 vCPUs (AMD EPYC, Intel Xeon).", "r²SCAN relaxation of the stack in our DFT code, 10 runs (399 atoms): 412 to 1,159 s each on 16 vCPUs (AMD EPYC, Intel Xeon)."]}